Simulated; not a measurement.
{"formula": "Fe5ZnAl2", "space_group": "I4/mmm", "property": "electric field gradients and quadrupole couplings", "method": {"name": "r²SCAN", "program": "dft", "known_error": "In our tests on 74 crystals, none a known magnet or with a U, 83 quadrupole couplings lay typically 10% from the measured ones, but small ones can be far off, and in four salts with nearly degenerate d orbitals Fe's Mössbauer splittings were mostly 1.6 to 3 times too large."}, "notes": ["The gradients are for atoms at rest. Vzz is the tensor's principal value of largest size. A coupling is the size of eQVzz/h, for the isotope's tabulated quadrupole moment Q (Stone, IAEA, INDC(NDS)-0833, 2021). A site's number counts its element's sites in the structure's order.", "The gradients are those of the magnetic state, whose order, uneven filling of the orbitals or slight distortion can give a site a gradient or an asymmetry that the structure's symmetry forbids. Where it makes a site's atoms differ, the largest is given. An NQR line leaves out the hyperfine field of that order, which would split it.", "The remaining notes are on the crystal's structure and ground state.", "r²SCAN puts the magnetic metals Cr, Fe and Co too low in energy beside many of their compounds, so one that has been made can seem unstable, most of all where that element is among its competing phases.", "r²SCAN can give a metal moments that are too large, or that the real one lacks, and can choose the wrong order."], "caution": "Some of these results are doubtful; see the notes after them.", "structure": {"cell": {"a": 5.989, "c": 5.53}, "sites": [["Fe", "2a", 0, 0, 0], ["Fe", "8f", 0.25, 0.25, 0.25], ["Zn", "2b", 0, 0, 0.5], ["Al", "4c", 0, 0.5, 0]], "relaxed_in": "r²SCAN", "starting_structure": "a calculated one from the Alexandria database"}, "values": {"sites": {"Fe1": {"Vzz_1e21_V_per_m2": 0.33, "asymmetry": 0.0}, "Fe2": {"Vzz_1e21_V_per_m2": -4.69, "asymmetry": 0.41}, "Zn": {"Vzz_1e21_V_per_m2": -2.68, "asymmetry": 0.0, "isotope": "67Zn", "quadrupole_coupling_size_MHz": 7.9, "highest_NQR_line_MHz": 2.37}, "Al": {"Vzz_1e21_V_per_m2": -0.89, "asymmetry": 0.28, "Vzz_axis": "at right angles to c", "isotope": "27Al", "quadrupole_coupling_size_MHz": 3.17, "highest_NQR_line_MHz": 0.935}}}, "ground_state": {"method": "r²SCAN", "program": "dft", "energy_above_hull_meV_per_atom": 125, "magnetic_order": "ferromagnetic"}, "notes_on_the_results": {"notes": ["By Löwdin's projections, Al's p orbital along the axis of Vzz holds 1.03 electrons, and the two across it 0.90 each on average. These counts move charge from anions to cations, so they compare only between sites with like neighbours, and to about 0.03 electron. In our tests an imbalance of under 0.2 electron followed the gradient poorly.", "At Fe1, Fe2 and Zn, a coarser mesh of k-points may change the gradient by up to a quarter, or by 0.04 × 10²¹ V/m² where it is small.", "The remaining notes are on the crystal's structure and ground state.", "Started from a learned potential's guess instead, DFT relaxes the crystal into another form, with space group I4/mmm and 12.44 Å³ per atom, which is 81 meV per atom lower, and which the energy above the hull doesn't count."]}, "run_times": {"this_property": ["r²SCAN single point with electric field gradients, 2 runs (8 atoms, spin-polarised): 26 s (1,944 k-points) and 46 s (16×16×16 k-mesh) on 16 vCPUs (AMD EPYC).", "r²SCAN single point (8 atoms, 864 k-points, spin-polarised): 89 s on 4 vCPUs (Intel Xeon).", "Together these used 25 vCPU-minutes."]}}